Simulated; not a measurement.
{"material": "amorphous Lu₀.₇Al₀.₃O₁.₅ on 4H-SiC", "family": "amorphous insulators on GaN and silicon carbide", "design": {"channel": "4H-SiC", "host": "Lu", "guest": "Al", "share": 0.3, "nitrogen": 0}, "what": "one cell of amorphous Lu₀.₇Al₀.₃O₁.₅", "formula": "Al12Lu28O60", "method": "Quenched from the melt with the learned potential PET-MAD, which also gave the vibrations, and relaxed with its cell in r²SCAN (our DFT code). The gap with vibrations is from one snapshot, so its difference from the gap at rest is noisy. A gap is at Γ. It passes over one filled level for every 20 anions, and up to as many empty ones that are spread over fewer than ten atoms. The optical permittivity is from r²SCAN in VASP.", "check_against_measurements": {"summary": "Barriers for holes were compared with 18 photoemission values from three groups, mostly of simple oxides on GaN. A change of insulator within one group's values was 0.63 eV off, against 1.03 eV for predicting no change, but among the metal oxides alone it was hardly better than predicting no change. Barriers for electrons failed the same check (1.6 eV off, no better than no change), and oxynitrides, the interface's own dipole and the other properties are unchecked.", "properties": {"barrier for holes": {"bar": "missed, with an error in a change of 0.63 eV, where 0.5 was allowed and predicting no change gives 1.03", "least_change_taken_as_resolved": "0.65 eV"}}, "failed": {"barrier for electrons": "an error in a change of 1.63 eV, against a bar of 0.50 and 1.60 for predicting no change"}}, "known_limit": "Against 12 measured cases on GaN and SiC, ten of this method's conduction edges were within about 0.8 eV, as often high as low. MgO's was about 3 eV too low, and that of an oxide of Al and Ti 1.5 eV too high. So a change in the barrier for electrons between insulators was no better than predicting none.", "caveats": ["By our own rule, a cell is partly crystallised if its cations' strongest Bragg peak is over half a perfect crystal's. Glassy ones have 0.15 to 0.4 of it, and some lie between.", "The hybrid's gaps of these glasses can miss those of real films by about 2 eV either way. Silica's is 9.9 eV against a measured 8.9 (Afanas'ev and Stesmans, 2000), and MgO's barriers on GaN are 2.3 eV for holes and 0.1 for electrons, against a measured 1.2 and 2.8 (Supardan and colleagues, 2019)."], "quench_ps": 14.1, "partly_crystallised": false, "density_g_cm3": 7.71, "optical_permittivity_zz": 3.436, "gap_ev": {"r2scan": 4.01, "hse06": 5.154, "dielectric_dependent_pbe0": 6.281, "dielectric_dependent_pbe0_with_vibrations": 6.071}, "cations": {"Al": {"anions_around": 4.25, "median_bond_angstrom": 1.773}, "Lu": {"anions_around": 6.429, "median_bond_angstrom": 2.256}}, "largest_force_left_ev_angstrom": 0.041, "structure_from_learned_potential": {"lattice_angstrom": [[10.991, 0.0, 0.0], [0.0, 10.991, 0.0], [0.0, 0.0, 10.991]], "sites_fractional": [["O", 0.3695, 0.3303, 0.8201], ["Al", 0.3228, 0.4797, 0.7669], ["Lu", 0.8486, 0.6839, 0.7339], ["O", 0.4184, 0.627, 0.4666], ["Al", 0.5715, 0.2341, 0.4083], ["O", 0.1416, 0.3077, 0.9145], ["Lu", 0.4871, 0.2274, 0.6729], ["Al", 0.9529, 0.8814, 0.5662], ["O", 0.3252, 0.8355, 0.0662], ["Lu", 0.4488, 0.6983, 0.9897], ["Lu", 0.0204, 0.2483, 0.0737], ["O", 0.8302, 0.8531, 0.1506], ["O", 0.0337, 0.4175, 0.439], ["O", 0.0691, 0.901, 0.1662], ["O", 0.986, 0.6127, 0.1671], ["Lu", 0.1486, 0.7104, 0.7911], ["O", 0.7533, 0.5617, 0.9464], ["O", 0.1827, 0.4685, 0.6878], ["Lu", 0.9192, 0.6999, 0.3258], ["O", 0.7713, 0.0403, 0.0318], ["O", 0.6503, 0.3286, 0.6672], ["Lu", 0.4488, 0.9917, 0.4749], ["O", 0.7383, 0.7771, 0.3856], ["O", 0.1431, 0.9138, 0.8118], ["O", 0.0944, 0.7629, 0.9783], ["O", 0.2892, 0.5836, 0.8846], ["O", 0.6211, 0.9582, 0.2523], ["O", 0.4781, 0.3482, 0.475], ["O", 0.5889, 0.1304, 0.5297], ["Lu", 0.9928, 0.4112, 0.7924], ["Lu", 0.9435, 0.2379, 0.4014], ["Lu", 0.2041, 0.0091, 0.6544], ["O", 0.9368, 0.0864, 0.237], ["O", 0.8527, 0.8181, 0.8734], ["O", 0.9672, 0.8794, 0.4071], ["O", 0.8411, 0.1362, 0.8114], ["Lu", 0.4305, 0.976, 0.1798], ["O", 0.5181, 0.532, 0.2767], ["Lu", 0.63, 0.4606, 0.8161], ["Lu", 0.1851, 0.9584, 0.0001], ["O", 0.3015, 0.0872, 0.895], ["O", 0.3953, 0.8424, 0.3235], ["O", 0.4262, 0.3317, 0.1499], ["Lu", 0.1758, 0.3466, 0.5337], ["Al", 0.7882, 0.4151, 0.2803], ["O", 0.6831, 0.645, 0.6148], ["Lu", 0.4707, 0.6997, 0.6543], ["Lu", 0.1068, 0.4793, 0.2717], ["Al", 0.6717, 0.9127, 0.0983], ["O", 0.801, 0.8692, 0.6195], ["Lu", 0.3017, 0.2416, 0.2704], ["Lu", 0.2636, 0.7491, 0.4551], ["O", 0.1704, 0.3315, 0.1562], ["Lu", 0.768, 0.1584, 0.6344], ["O", 0.4941, 0.7893, 0.8272], ["O", 0.0082, 0.7471, 0.6366], ["Lu", 0.2968, 0.4237, 0.0258], ["Lu", 0.9101, 0.6847, 0.0028], ["O", 0.4686, 0.518, 0.7149], ["O", 0.2405, 0.9478, 0.4708], ["O", 0.2057, 0.2041, 0.6768], ["O", 0.8958, 0.2999, 0.5902], ["Lu", 0.17, 0.7265, 0.1488], ["Al", 0.7766, 0.4162, 0.0113], ["O", 0.714, 0.3103, 0.3809], ["O", 0.1378, 0.1888, 0.3993], ["Al", 0.4233, 0.4821, 0.3999], ["O", 0.2754, 0.4204, 0.3782], ["Lu", 0.4664, 0.9828, 0.8455], ["Al", 0.7159, 0.1467, 0.9129], ["Lu", 0.9477, 0.9774, 0.8231], ["Al", 0.5375, 0.4458, 0.1418], ["Al", 0.6962, 0.785, 0.5387], ["Lu", 0.7648, 0.4448, 0.5512], ["O", 0.2624, 0.5628, 0.1468], ["O", 0.9952, 0.5954, 0.8422], ["O", 0.5865, 0.7626, 0.1175], ["O", 0.5992, 0.1154, 0.7997], ["Al", 0.9265, 0.9824, 0.1093], ["O", 0.5485, 0.8378, 0.5278], ["O", 0.8202, 0.4877, 0.728], ["Lu", 0.7954, 0.9692, 0.3356], ["O", 0.8309, 0.0929, 0.4669], ["O", 0.1228, 0.678, 0.3464], ["O", 0.2849, 0.7559, 0.647], ["O", 0.6986, 0.4239, 0.1511], ["Al", 0.2467, 0.2238, 0.8308], ["O", 0.4018, 0.041, 0.6577], ["O", 0.2539, 0.068, 0.1855], ["O", 0.542, 0.9825, 0.0211], ["O", 0.8144, 0.5391, 0.3758], ["Lu", 0.5553, 0.7298, 0.3082], ["O", 0.0145, 0.0596, 0.9936], ["O", 0.5002, 0.5074, 0.9987], ["Lu", 0.1158, 0.0049, 0.3239], ["O", 0.6851, 0.3063, 0.937], ["O", 0.0071, 0.0116, 0.6366], ["O", 0.9249, 0.3463, 0.2303], ["O", 0.4621, 0.1364, 0.3298], ["O", 0.9217, 0.3723, 0.9728]]}, "structure_after_r2scan": {"lattice_angstrom": [[10.992, -0.32, 0.148], [-0.32, 10.914, 0.189], [0.148, 0.189, 11.115]], "sites_fractional": [["O", 0.369, 0.3435, 0.8414], ["Al", 0.3162, 0.4816, 0.7688], ["Lu", 0.8468, 0.6781, 0.741], ["O", 0.4215, 0.632, 0.456], ["Al", 0.553, 0.241, 0.4085], ["O", 0.1332, 0.2985, 0.914], ["Lu", 0.4652, 0.2164, 0.6788], ["Al", 0.9531, 0.8833, 0.5709], ["O", 0.3426, 0.8635, 0.0455], ["Lu", 0.4445, 0.6965, 0.9952], ["Lu", 0.0153, 0.2472, 0.082], ["O", 0.8356, 0.8406, 0.1595], ["O", 0.0434, 0.3991, 0.4599], ["O", 0.0726, 0.894, 0.1709], ["O", 0.9981, 0.6097, 0.1626], ["Lu", 0.1527, 0.723, 0.7922], ["O", 0.7593, 0.5561, 0.9258], ["O", 0.1813, 0.4531, 0.6899], ["Lu", 0.9205, 0.7133, 0.3085], ["O", 0.7895, 0.037, 0.0492], ["O", 0.6298, 0.334, 0.6626], ["Lu", 0.4474, 0.9843, 0.4752], ["O", 0.7385, 0.7676, 0.3855], ["O", 0.1484, 0.9274, 0.8089], ["O", 0.1069, 0.7661, 0.9804], ["O", 0.2842, 0.5842, 0.8804], ["O", 0.6219, 0.9515, 0.2507], ["O", 0.4401, 0.3414, 0.4593], ["O", 0.5657, 0.1384, 0.5315], ["Lu", 0.9985, 0.4151, 0.7964], ["Lu", 0.9483, 0.224, 0.4203], ["Lu", 0.2008, 0.0165, 0.6436], ["O", 0.9493, 0.0812, 0.2415], ["O", 0.8627, 0.8146, 0.8798], ["O", 0.9666, 0.8818, 0.4126], ["O", 0.8116, 0.1137, 0.8157], ["Lu", 0.4371, 0.9915, 0.1739], ["O", 0.5297, 0.54, 0.2711], ["Lu", 0.6137, 0.4563, 0.8122], ["Lu", 0.1856, 0.9644, 0.9988], ["O", 0.3106, 0.0979, 0.9027], ["O", 0.3893, 0.8476, 0.3146], ["O", 0.4285, 0.3426, 0.1531], ["Lu", 0.2018, 0.347, 0.5307], ["Al", 0.7894, 0.4123, 0.2791], ["O", 0.6789, 0.6343, 0.6231], ["Lu", 0.4689, 0.7039, 0.656], ["Lu", 0.0861, 0.4747, 0.2877], ["Al", 0.68, 0.9136, 0.0994], ["O", 0.8016, 0.8542, 0.623], ["Lu", 0.301, 0.248, 0.2724], ["Lu", 0.2608, 0.7418, 0.4531], ["O", 0.167, 0.3431, 0.1596], ["Lu", 0.7392, 0.1496, 0.6407], ["O", 0.4901, 0.7872, 0.8253], ["O", 0.0148, 0.7573, 0.6462], ["Lu", 0.3028, 0.431, 0.028], ["Lu", 0.9211, 0.6759, 0.0006], ["O", 0.46, 0.5188, 0.7065], ["O", 0.2393, 0.94, 0.4703], ["O", 0.2462, 0.2079, 0.6796], ["O", 0.8695, 0.2861, 0.5846], ["Lu", 0.1798, 0.7266, 0.1489], ["Al", 0.7713, 0.4096, 0.9991], ["O", 0.6913, 0.3246, 0.3806], ["O", 0.1478, 0.1814, 0.413], ["Al", 0.4207, 0.4904, 0.3863], ["O", 0.2678, 0.4413, 0.362], ["Lu", 0.452, 0.9733, 0.8531], ["Al", 0.6882, 0.1285, 0.9247], ["Lu", 0.9441, 0.9851, 0.8268], ["Al", 0.5479, 0.4563, 0.1386], ["Al", 0.6986, 0.773, 0.538], ["Lu", 0.7668, 0.4418, 0.5502], ["O", 0.3065, 0.5955, 0.1234], ["O", 0.003, 0.5968, 0.8449], ["O", 0.5845, 0.7721, 0.1092], ["O", 0.5806, 0.1163, 0.794], ["Al", 0.9328, 0.9771, 0.1149], ["O", 0.5574, 0.8377, 0.5205], ["O", 0.8386, 0.4826, 0.7159], ["Lu", 0.7941, 0.9677, 0.3367], ["O", 0.8056, 0.0839, 0.4714], ["O", 0.1211, 0.6755, 0.3425], ["O", 0.2849, 0.7412, 0.6417], ["O", 0.7082, 0.4296, 0.1454], ["Al", 0.2492, 0.228, 0.8404], ["O", 0.3964, 0.0149, 0.6622], ["O", 0.2581, 0.0755, 0.185], ["O", 0.5713, 0.0141, 0.0105], ["O", 0.8387, 0.5348, 0.3687], ["Lu", 0.5525, 0.7416, 0.306], ["O", 0.0196, 0.0604, 0.9956], ["O", 0.5116, 0.5114, 0.9926], ["Lu", 0.1227, 0.0012, 0.3235], ["O", 0.675, 0.2961, 0.9364], ["O", 0.0034, 0.0207, 0.6351], ["O", 0.9239, 0.3353, 0.2488], ["O", 0.4595, 0.1344, 0.3247], ["O", 0.9189, 0.3701, 0.9796]]}, "run_times": ["r²SCAN and HSE06 on the channel's crystal in our DFT code (8 atoms): 8 s on 16 vCPUs (Intel Xeon).", "melt, quench and vibrations of the glass with PET-MAD, 6 runs (100 atoms): 756 to 827 s each on 4 vCPUs (Intel Xeon).", "r²SCAN relaxation of the glass in our DFT code, 6 runs (100 atoms): 204 to 992 s each on 16 vCPUs (AMD EPYC, Intel Xeon).", "levels of the glass in our DFT code, once with HSE06 and twice with dielectric-dependent PBE0, 6 runs (100 atoms): 397 to 577 s each on 16 vCPUs (AMD EPYC).", "melt and quench of the insulator on the channel with PET-MAD, 10 runs (280 atoms): 597 to 1,494 s each on 16 vCPUs (AMD EPYC, Intel Xeon).", "r²SCAN relaxation of the stack in our DFT code, 10 runs (376 atoms): 216 to 457 s each on 16 vCPUs (AMD EPYC, Intel Xeon)."]}